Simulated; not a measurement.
{"formula": "Nb2Fe3Ge", "space_group": "R-3m", "property": "electric field gradients and quadrupole couplings", "method": {"name": "r²SCAN", "program": "dft", "known_error": "In our tests on 74 crystals, none a known magnet or with a U, 83 quadrupole couplings lay typically 10% from the measured ones, but small ones can be far off, and in four salts with nearly degenerate d orbitals Fe's Mössbauer splittings were mostly 1.6 to 3 times too large."}, "notes": ["The gradients are for atoms at rest. Vzz is the tensor's principal value of largest size. A coupling is the size of eQVzz/h, for the isotope's tabulated quadrupole moment Q (Stone, IAEA, INDC(NDS)-0833, 2021).", "The gradients are those of the magnetic state, whose order, uneven filling of the orbitals or slight distortion can give a site a gradient or an asymmetry that the structure's symmetry forbids. Where it makes a site's atoms differ, the largest is given. An NQR line leaves out the hyperfine field of that order, which would split it.", "The remaining notes are on the crystal's structure and ground state.", "r²SCAN puts the magnetic metals Cr, Fe and Co too low in energy beside many of their compounds, so one that has been made can seem unstable, most of all where that element is among its competing phases.", "r²SCAN can give a metal moments that are too large, or that the real one lacks, and can choose the wrong order."], "caution": "Some of these results are doubtful; see the notes after them.", "values": {"sites": {"Nb": {"Vzz_1e21_V_per_m2": -3.59, "asymmetry": 0.0, "Vzz_axis": "along c (towards a neighbouring Nb)", "isotope": "93Nb", "quadrupole_coupling_size_MHz": 27.8, "highest_NQR_line_MHz": 4.63}, "Fe": {"Vzz_1e21_V_per_m2": -4.4, "asymmetry": 0.73}, "Ge": {"Vzz_1e21_V_per_m2": -2.96, "asymmetry": 0.0, "isotope": "73Ge", "quadrupole_coupling_size_MHz": 14.0, "highest_NQR_line_MHz": 2.33}}}, "structure": {"cell": {"a": 4.854, "c": 12.272}, "sites": [["Nb", "6c", 0, 0, 0.375], ["Fe", "9d", 0.5, 0, 0.5], ["Ge", "3a", 0, 0, 0]], "relaxed_in": "r²SCAN", "starting_structure": "a calculated one from the Alexandria database"}, "ground_state": {"method": "r²SCAN", "program": "dft", "energy_above_hull_meV_per_atom": 29, "magnetic_order": "antiferromagnetic"}, "notes_on_the_results": {"notes": ["By Löwdin's projections, Nb's d orbitals hold 4.43 electrons, and dxy + dx²−y² − (dxz + dyz)/2 − dz² is +0.01, with z along the axis of Vzz. These counts move charge from anions to cations, so they compare only between sites with like neighbours, and to about 0.03 electron. A positive imbalance makes Vzz more positive, but uneven p orbitals, which aren't counted, often outweigh it.", "At Fe and Ge, a coarser mesh of k-points may change the gradient by up to a quarter, or by 0.04 × 10²¹ V/m² where it is small.", "The remaining notes are on the crystal's structure and ground state.", "Another structure of this formula, one built by analogy with a form of Nb₂Co₃Ge, in space group P6_3/mmc, lies 10 meV per atom below the crystal."]}, "run_times": {"this_property": ["r²SCAN single point with electric field gradients, 2 runs (12 atoms, spin-polarised): 8 s (500 k-points) and 31 s (1,323 k-points) on 16 vCPUs (AMD EPYC).", "r²SCAN single point (12 atoms, 500 k-points, spin-polarised): 16 s on 16 vCPUs (AMD EPYC).", "Together these used 15 vCPU-minutes."]}}